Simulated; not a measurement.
{"formula": "PuOsB2", "space_group": "Pnma", "property": "Bader charges", "method": {"name": "r²SCAN, with Bader's analysis of the density", "program": "our DFT code", "known_error": "In our tests on over 100 crystals, our DFT code's and VASP's mean charges of an element differed by 0.01 e in the median, and by about 0.3 e at most, in perchlorates, where our DFT code's match a calculation with all the electrons."}, "notes": ["A Bader charge is not an oxidation state: in a salt it's usually smaller, and in an alloy it also counts how the atoms share the space.", "Our own script averages the atoms' charges, and gives any maximum of the density on a bond between two like atoms of a non-metal or metalloid to those atoms.", "Electrons between the atoms, as in an electride, count as an atom's unless the density has a maximum there.", "The values leave out spin–orbit coupling.", "The remaining notes are on the crystal's structure and ground state.", "A partly filled 5f shell has several states in r²SCAN, and a calculation can end in one that is up to 0.1 eV per atom above the lowest, with another gap and another ranking of the magnetic orders. In our tests, r²SCAN's volumes for metals with moments on plutonium ran from 6% too small to 10% too large.", "The ground state's moments on plutonium are the spins alone, without the orbital moments that spin–orbit coupling brings. The real moments on plutonium, and their order, may be quite different, and in many such metals they vanish.", "DFT can miss strong correlation in the 5f bands of plutonium, so the real states at the Fermi level may be quite different.", "r²SCAN can give a metal moments that are too large, or that the real one lacks, and can choose the wrong order."], "structure": {"cell": {"a": 5.784, "b": 5.358, "c": 6.468}, "sites": [["Pu", "4c", 0, 0.25, 0.1585], ["Os", "4c", 0.312, 0.25, 0.8133], ["B", "8d", 0.1316, 0.0866, 0.5355]], "relaxed_in": "r²SCAN", "starting_structure": "a calculated one from the Materials Project"}, "values": {"mean_charges_e": {"Pu": 1.39, "Os": -0.42, "B": -0.49}, "mean_basin_volumes_Å3": {"Pu": 16.9, "Os": 16.9, "B": 8.2}}, "ground_state": {"method": "r²SCAN", "program": "our DFT code", "energy_above_hull_meV_per_atom": 0, "magnetic_order": "ferromagnetic"}, "run_times": {"this_property": ["Our DFT code, r²SCAN single point with Bader charges (16 atoms, 512 k-points, spin-polarised): 66 s on 16 vCPUs (AMD EPYC)."]}}